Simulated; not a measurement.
{"formula": "Sc3Ni2RuGa3", "space_group": "P-62m", "property": "Bader charges", "method": {"name": "r²SCAN, with Bader's analysis of the density", "program": "our DFT code", "known_error": "In our tests on over 100 crystals, our DFT code's and VASP's mean charges of an element differed by 0.01 e in the median, and by about 0.3 e at most, in perchlorates, where our DFT code's match a calculation with all the electrons."}, "notes": ["A Bader charge is not an oxidation state: in a salt it's usually smaller, and in an alloy it also counts how the atoms share the space.", "Our own script averages the atoms' charges, and gives any maximum of the density on a bond between two like atoms of a non-metal or metalloid to those atoms.", "Electrons between the atoms, as in an electride, count as an atom's unless the density has a maximum there."], "structure": {"cell": {"a": 7.108, "c": 3.236}, "sites": [["Sc", "3f", 0.3903, 0, 0], ["Ni", "2d", "1/3", "2/3", 0.5], ["Ru", "1a", 0, 0, 0], ["Ga", "3g", 0.715, 0, 0.5]], "relaxed_in": "r²SCAN", "starting_structure": "a calculated one from the Open Quantum Materials Database"}, "values": {"mean_charges_e": {"Sc": 1.53, "Ni": -1.19, "Ru": -1.09, "Ga": -0.37}, "mean_basin_volumes_Å3": {"Sc": 10.8, "Ni": 18.6, "Ru": 20.1, "Ga": 17.3}}, "ground_state": {"method": "r²SCAN", "program": "our DFT code", "energy_above_hull_meV_per_atom": 27, "magnetic_order": "none"}, "run_times": {"this_property": ["Our DFT code, r²SCAN single point with Bader charges (9 atoms, 735 k-points): 36 s on 4 vCPUs (AMD EPYC)."]}}